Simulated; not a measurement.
{"formula": "Ag2MgSiSe3S", "space_group": "Cm", "property": "Raman spectrum", "method": {"name": "harmonic modes at Γ, from force constants, Born charges and Raman tensors by perturbation theory in r²SCAN, with Placzek's formula for a powder's areas at 532 nm and 300 K, off resonance", "program": "The DFT code, with our own scripts for the modes, their symmetries and their areas", "known_error": "In our tests on 40 insulators, half of 110 measured Raman lines were met within 1.4%, and nine in ten within 7%; the line of largest area was the one that is measured strongest in 8 of 10 crystals (whose spectra we took from memory), and no efficiency was set against a measured one."}, "notes": ["Strongest means of largest area. Widths aren't calculated, and a narrow line may stand taller.", "Only a few kinds of bond are examined in naming a mode's motion, so it may also stretch others.", "Stability away from Γ wasn't calculated.", "The remaining notes are on the crystal's structure and ground state.", "r²SCAN puts Cu's and Ag's filled d levels too high, so such a compound's gap is typically 0.6 to 1.1 eV too narrow, and can close."], "caution": "Some of these results are doubtful; see the notes after them.", "values": {"lines_allowed_by_symmetry": 21, "strongest_line_cm-1": 262, "strongest_line_percent_of_area": 31, "strongest_line_efficiency_1e-9_per_cm_per_sr": 970, "total_efficiency_1e-9_per_cm_per_sr": 3200, "lines": [{"frequency_cm-1": 40, "symmetry": "A″", "area_percent_of_strongest": null, "kinetic_energy_and_motion": "Ag 52%, Se 38%"}, {"frequency_cm-1": 44, "symmetry": "A′", "area_percent_of_strongest": null, "kinetic_energy_and_motion": "Ag 42%, Se 31%"}, {"frequency_cm-1": 47, "symmetry": "A″", "area_percent_of_strongest": null, "kinetic_energy_and_motion": "Ag 82%, Se 15%"}, {"frequency_cm-1": 60, "symmetry": "A′", "area_percent_of_strongest": 16, "kinetic_energy_and_motion": "Ag 82%"}, {"frequency_cm-1": 62, "symmetry": "A″", "area_percent_of_strongest": 14, "kinetic_energy_and_motion": "Ag 73%, Se 21%"}, {"frequency_cm-1": 119, "symmetry": "A′", "area_percent_of_strongest": 7, "kinetic_energy_and_motion": "Se 44%, Ag 32%, Mg 19%"}, {"frequency_cm-1": 131, "symmetry": "A′", "area_percent_of_strongest": 2, "kinetic_energy_and_motion": "Se 54%, Ag 20%"}, {"frequency_cm-1": 141, "symmetry": "A″", "area_percent_of_strongest": 6, "kinetic_energy_and_motion": "Se 74%, Ag 21%"}, {"frequency_cm-1": 143, "symmetry": "A′", "area_percent_of_strongest": 13, "kinetic_energy_and_motion": "Se 62%, Ag 32%"}, {"frequency_cm-1": 157, "symmetry": "A″", "area_percent_of_strongest": 8, "kinetic_energy_and_motion": "Se 85%"}, {"frequency_cm-1": 173, "symmetry": "A′", "area_percent_of_strongest": 57, "kinetic_energy_and_motion": "Se 80%"}, {"frequency_cm-1": 175, "symmetry": "A″", "area_percent_of_strongest": 42, "kinetic_energy_and_motion": "Se 80%"}, {"frequency_cm-1": 209, "symmetry": "A′", "area_percent_of_strongest": 12, "kinetic_energy_and_motion": "Se 48%, S 28%, Mg 19%"}, {"frequency_cm-1": 241, "symmetry": "A″", "area_percent_of_strongest": 24, "kinetic_energy_and_motion": "S 78%"}, {"frequency_cm-1": 255, "symmetry": "A′", "area_percent_of_strongest": 7, "kinetic_energy_and_motion": "Mg 72%, Se 27%"}, {"frequency_cm-1": 260, "symmetry": "A″", "area_percent_of_strongest": 12, "kinetic_energy_and_motion": "Mg 79%, Se 19%"}, {"frequency_cm-1": 262, "symmetry": "A′", "area_percent_of_strongest": 100, "kinetic_energy_and_motion": "S 45%, Se 38%"}, {"frequency_cm-1": 307, "symmetry": "A′", "area_percent_of_strongest": 4, "kinetic_energy_and_motion": "Mg 45%, S 45%"}, {"frequency_cm-1": 391, "symmetry": "A″", "area_percent_of_strongest": "<1", "kinetic_energy_and_motion": "Si 84%; stretches Si–Se"}, {"frequency_cm-1": 405, "symmetry": "A′", "area_percent_of_strongest": "<1", "kinetic_energy_and_motion": "Si 80%; stretches Si–Se"}, {"frequency_cm-1": 469, "symmetry": "A′", "area_percent_of_strongest": 1, "kinetic_energy_and_motion": "Si 62%, S 36%; stretches Si–S"}], "optical_modes_by_where_symmetry_allows_them": {"Raman and infrared": "12A′ + 9A″"}, "mean_electronic_permittivity": 5.98}, "structure": {"cell": {"a": 7.998, "b": 8.095, "c": 7.183, "beta": 123.52}, "sites": [["Ag", "4b", 0, 0.2327, 0], ["Mg", "2a", 0.4898, 0, 0.482], ["Si", "2a", 1.0006, 0, 0.4858], ["Se", "2a", 0.6573, 0, 0.2548], ["Se", "4b", 0.1082, 0.2273, 0.7121], ["S", "2a", 0.1167, 0, 0.2787]], "relaxed_in": "r²SCAN", "starting_structure": "a calculated one from the Open Quantum Materials Database"}, "ground_state": {"method": "r²SCAN", "program": "dft", "energy_above_hull_meV_per_atom": 53, "magnetic_order": "none"}, "notes_on_the_results": {"notes": ["Its lines under 50 cm⁻¹ aren't counted among the strongest, in the shares or in the efficiencies. They lie close to the laser's own line, and their areas go nearly as the inverse square of an unsure frequency. As calculated, and in percent of the strongest line above 50 cm⁻¹, those areas are 33 at 40, 38 at 44 and 8 at 47 cm⁻¹.", "In the vibration at 262 cm⁻¹, with the largest move of an atom taken as 0.1 Å, the first-order changes of length include +0.02 Å for Si–S (2.15 Å long), +0.05 to +0.06 Å for Si–Se (2.29 Å long), +0.03 Å for Mg–S (2.49 Å long), −0.07 Å for Ag–S (2.52 Å long), −0.02 Å for Mg–Se (2.60 to 2.62 Å long) and −0.02 to −0.01 Å for Ag–Se (2.65 to 2.66 Å long).", "With a least direct gap of only 1.44 eV in r²SCAN, the Raman strengths are rough, and in our test a gap of 1.2 eV gave ZnO the wrong strongest line. They grow fast as a gap narrows, so any error in the gap shows in them, and a laser of 2.33 eV that is near the real gap, or above it, gives other strengths, by resonance.", "Polar modes are given at their transverse frequencies, with only the Raman area that is scattered within about 15 cm⁻¹ of those. Their longitudinal and oblique waves scatter at other frequencies, up to 496 cm⁻¹, and are left out of the lines, the total and the shares."]}, "run_times": {"this_property": ["r²SCAN DFPT Γ-point phonons, permittivity and Born charges with their ground state (8 atoms, 128 k-points, further k-points of its own for the field's response): 88 s on 16 vCPUs (AMD EPYC).", "r²SCAN DFPT Raman tensors and χ⁽²⁾ with their ground state (8 atoms, 4×4×4 k-mesh, 448-point k-mesh for the density and further k-points of its own for the field's response): 8.8 min on 16 vCPUs (AMD EPYC).", "Together these used 2.7 vCPU-hours."]}}